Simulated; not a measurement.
{"series": "A free film of tetragonal (P4₂/nmc) Hf0.5Zr0.5O2 with (101) faces, 5 layers of cations thick, at its crystal's own lattice, with n × (HCl taken up) on each face of the cell", "what_changes": "the number n", "about": "These values are gathered from the members' own records, and the series may have further members that aren't given here. A pair of members is compared in the methods that have both. The methods disagree on it if two put it in opposite orders, each by more than any stated margin, and it's otherwise too close to tell if one is within that margin. Signs are counted likewise. A percentage is null where the mean size is within the margin. Agreement between methods doesn't show that they're right.", "quantities": [{"quantity": "the mean surface energy of its two faces, against free HCl at 0 K, in J/m²", "methods_and_checks": ["Single points, in VASP unless another code is named, on r²SCAN+rVV10 structures that the learned potential PET-MAD searched, at 0 K with static nuclei. One-shot HSE06 is HSE06's energy and levels on r²SCAN+rVV10's orbitals, without self-consistency. It hasn't been checked against measurements. A search with twice the effort, from another seed, found a lower form, by over 0.02 J/m², in 3 of 34 films with an ending or moved ions that keep their phase. The largest gain was 0.09 J/m², or 8% of their mean surface energy. The records give the forms so found, but a film with no such start may have missed as much."], "members": [{"member": "n = 1", "note": "The bare film that its change counts from is only metastable, 0.03 J/m² over one that has left the phase, in r²SCAN+rVV10.", "r²SCAN+rVV10": 0.743, "r²SCAN": 0.56, "PBEsol": 0.534, "LDA": 0.657, "one-shot HSE06": 0.492}, {"member": "n = 3", "note": "A film that we count as having left this phase is 0.04 J/m² lower in r²SCAN+rVV10. The bare film that its change counts from is only metastable, 0.03 J/m² over one that has left the phase, in r²SCAN+rVV10.", "r²SCAN+rVV10": -0.123, "r²SCAN": -0.177, "PBEsol": -0.192, "LDA": -0.306, "one-shot HSE06": -0.147}], "agreement": {"margin": 0.02, "all methods": {"on_each_member's_sign": {"agree": 2, "disagree": 0}, "on_each_pair's_order": {"agree": 1, "disagree": 0}}, "r²SCAN against r²SCAN+rVV10": {"on_each_member's_sign": {"agree": 2, "disagree": 0}, "on_each_pair's_order": {"agree": 1, "disagree": 0}, "mean_difference": -0.118, "mean_absolute_difference_as_percent_of_the_mean_size": 27.4, "mean_absolute_difference_in_changes_between_members_as_percent_of_their_mean_size": 14.9}, "PBEsol against r²SCAN+rVV10": {"on_each_member's_sign": {"agree": 2, "disagree": 0}, "on_each_pair's_order": {"agree": 1, "disagree": 0}, "mean_difference": -0.139, "mean_absolute_difference_as_percent_of_the_mean_size": 32.1, "mean_absolute_difference_in_changes_between_members_as_percent_of_their_mean_size": 16.2}, "LDA against r²SCAN+rVV10": {"on_each_member's_sign": {"agree": 2, "disagree": 0}, "on_each_pair's_order": {"agree": 1, "disagree": 0}, "mean_difference": -0.134, "mean_absolute_difference_as_percent_of_the_mean_size": 31.1, "mean_absolute_difference_in_changes_between_members_as_percent_of_their_mean_size": 11.2}, "one-shot HSE06 against r²SCAN+rVV10": {"on_each_member's_sign": {"agree": 2, "disagree": 0}, "on_each_pair's_order": {"agree": 1, "disagree": 0}, "mean_difference": -0.138, "mean_absolute_difference_as_percent_of_the_mean_size": 31.8, "mean_absolute_difference_in_changes_between_members_as_percent_of_their_mean_size": 26.2}}}, {"quantity": "the film's energy over the compound's usual crystal, against free HCl at 0 K, in meV per cation", "methods_and_checks": ["Single points, in VASP unless another code is named, on r²SCAN+rVV10 structures that the learned potential PET-MAD searched, at 0 K with static nuclei. One-shot HSE06 is HSE06's energy and levels on r²SCAN+rVV10's orbitals, without self-consistency. It hasn't been checked against measurements. A search with twice the effort, from another seed, found a lower form, by over 0.02 J/m², in 3 of 34 films with an ending or moved ions that keep their phase. The largest gain was 0.09 J/m², or 8% of their mean surface energy. The records give the forms so found, but a film with no such start may have missed as much."], "members": [{"member": "n = 1", "note": "The bare film that its change counts from is only metastable, 0.03 J/m² over one that has left the phase, in r²SCAN+rVV10.", "r²SCAN+rVV10": 303.9, "r²SCAN": 271.7, "PBEsol": 257.0, "LDA": 269.5, "one-shot HSE06": 264.3}, {"member": "n = 3", "note": "A film that we count as having left this phase is 0.04 J/m² lower in r²SCAN+rVV10. The bare film that its change counts from is only metastable, 0.03 J/m² over one that has left the phase, in r²SCAN+rVV10.", "r²SCAN+rVV10": 60.3, "r²SCAN": 64.4, "PBEsol": 52.7, "LDA": -1.5, "one-shot HSE06": 84.5}], "agreement": {"margin": 3.0, "all methods": {"on_each_member's_sign": {"agree": 1, "disagree": 0, "too_close_to_tell": 1}, "on_each_pair's_order": {"agree": 1, "disagree": 0}}, "r²SCAN against r²SCAN+rVV10": {"on_each_member's_sign": {"agree": 2, "disagree": 0}, "on_each_pair's_order": {"agree": 1, "disagree": 0}, "mean_difference": -14.0, "mean_absolute_difference_as_percent_of_the_mean_size": 10.0, "mean_absolute_difference_in_changes_between_members_as_percent_of_their_mean_size": 14.9}, "PBEsol against r²SCAN+rVV10": {"on_each_member's_sign": {"agree": 2, "disagree": 0}, "on_each_pair's_order": {"agree": 1, "disagree": 0}, "mean_difference": -27.2, "mean_absolute_difference_as_percent_of_the_mean_size": 15.0, "mean_absolute_difference_in_changes_between_members_as_percent_of_their_mean_size": 16.1}, "LDA against r²SCAN+rVV10": {"on_each_member's_sign": {"agree": 1, "disagree": 0, "too_close_to_tell": 1}, "on_each_pair's_order": {"agree": 1, "disagree": 0}, "mean_difference": -48.1, "mean_absolute_difference_as_percent_of_the_mean_size": 26.4, "mean_absolute_difference_in_changes_between_members_as_percent_of_their_mean_size": 11.2}, "one-shot HSE06 against r²SCAN+rVV10": {"on_each_member's_sign": {"agree": 2, "disagree": 0}, "on_each_pair's_order": {"agree": 1, "disagree": 0}, "mean_difference": -7.7, "mean_absolute_difference_as_percent_of_the_mean_size": 17.5, "mean_absolute_difference_in_changes_between_members_as_percent_of_their_mean_size": 26.2}}}, {"quantity": "the film's gap, in eV", "methods_and_checks": ["Single points, in VASP unless another code is named, on r²SCAN+rVV10 structures that the learned potential PET-MAD searched, at 0 K with static nuclei. One-shot HSE06 is HSE06's energy and levels on r²SCAN+rVV10's orbitals, without self-consistency. The crystals' ionisation energies in HSE06, one-shot or self-consistent, against 9 from photoemission on oxides and GaN: 7% off on average (our mark is 10%), and 3 are too large in size; the changes between them are 71% off (mark 50%), and 24 of 27 go the right way. This missed our marks. A search with twice the effort, from another seed, found a lower form, by over 0.02 J/m², in 3 of 34 films with an ending or moved ions that keep their phase. The largest gain was 0.09 J/m², or 8% of their mean surface energy. The records give the forms so found, but a film with no such start may have missed as much. With hydrogen on the faces, the levels depend on which of several nearly tied arrangements is lowest. In 33 of our first 94 watered films with several forms, those within 0.1 eV of each other differed by over 0.5 eV in the vacuum's step, and by up to 1.9 eV, or 30% of an ionisation energy. One-shot gaps are wider than self-consistent ones by 10% in TiO2, 32% in CeO2, and within 5% of them in our other compounds that had both."], "members": [{"member": "n = 1", "note": "The bare film that its change counts from is only metastable, 0.03 J/m² over one that has left the phase, in r²SCAN+rVV10.", "r²SCAN+rVV10": 4.4, "one-shot HSE06": 5.57}, {"member": "n = 3", "note": "A film that we count as having left this phase is 0.04 J/m² lower in r²SCAN+rVV10. The bare film that its change counts from is only metastable, 0.03 J/m² over one that has left the phase, in r²SCAN+rVV10.", "r²SCAN+rVV10": 4.03, "one-shot HSE06": 5.17}], "agreement": {"margin": 0.05, "one-shot HSE06 against r²SCAN+rVV10": {"on_each_member's_sign": {"agree": 2, "disagree": 0}, "on_each_pair's_order": {"agree": 1, "disagree": 0}, "mean_difference": 1.15, "mean_absolute_difference_as_percent_of_the_mean_size": 27.4, "mean_absolute_difference_in_changes_between_members_as_percent_of_their_mean_size": 8.1}}}, {"quantity": "the crystal's ionisation energy through the film's faces, as their mean, in eV", "methods_and_checks": ["Single points, in VASP unless another code is named, on r²SCAN+rVV10 structures that the learned potential PET-MAD searched, at 0 K with static nuclei. One-shot HSE06 is HSE06's energy and levels on r²SCAN+rVV10's orbitals, without self-consistency. The crystals' ionisation energies in HSE06, one-shot or self-consistent, against 9 from photoemission on oxides and GaN: 7% off on average (our mark is 10%), and 3 are too large in size; the changes between them are 71% off (mark 50%), and 24 of 27 go the right way. This missed our marks. A search with twice the effort, from another seed, found a lower form, by over 0.02 J/m², in 3 of 34 films with an ending or moved ions that keep their phase. The largest gain was 0.09 J/m², or 8% of their mean surface energy. The records give the forms so found, but a film with no such start may have missed as much. With hydrogen on the faces, the levels depend on which of several nearly tied arrangements is lowest. In 33 of our first 94 watered films with several forms, those within 0.1 eV of each other differed by over 0.5 eV in the vacuum's step, and by up to 1.9 eV, or 30% of an ionisation energy. One-shot gaps are wider than self-consistent ones by 10% in TiO2, 32% in CeO2, and within 5% of them in our other compounds that had both."], "members": [{"member": "n = 1", "note": "The bare film that its change counts from is only metastable, 0.03 J/m² over one that has left the phase, in r²SCAN+rVV10.", "r²SCAN+rVV10": 8.14, "one-shot HSE06": 8.84}, {"member": "n = 3", "note": "A film that we count as having left this phase is 0.04 J/m² lower in r²SCAN+rVV10. The bare film that its change counts from is only metastable, 0.03 J/m² over one that has left the phase, in r²SCAN+rVV10.", "r²SCAN+rVV10": 8.44, "one-shot HSE06": 9.14}], "agreement": {"margin": 0.05, "one-shot HSE06 against r²SCAN+rVV10": {"on_each_member's_sign": {"agree": 2, "disagree": 0}, "on_each_pair's_order": {"agree": 1, "disagree": 0}, "mean_difference": 0.7, "mean_absolute_difference_as_percent_of_the_mean_size": 8.4, "mean_absolute_difference_in_changes_between_members_as_percent_of_their_mean_size": 0.0}}}, {"quantity": "the energy of the change from the bare film, against free HCl at 0 K, in eV for each (HCl taken up)", "methods_and_checks": ["Single points, in VASP unless another code is named, on r²SCAN+rVV10 structures that the learned potential PET-MAD searched, at 0 K with static nuclei. One-shot HSE06 is HSE06's energy and levels on r²SCAN+rVV10's orbitals, without self-consistency. It hasn't been checked against measurements. A search with twice the effort, from another seed, found a lower form, by over 0.02 J/m², in 3 of 34 films with an ending or moved ions that keep their phase. The largest gain was 0.09 J/m², or 8% of their mean surface energy. The records give the forms so found, but a film with no such start may have missed as much."], "members": [{"member": "n = 1", "note": "The bare film that its change counts from is only metastable, 0.03 J/m² over one that has left the phase, in r²SCAN+rVV10.", "r²SCAN+rVV10": -2.151, "r²SCAN": -2.015, "PBEsol": -1.921, "LDA": -2.214, "one-shot HSE06": -1.936}, {"member": "n = 3", "note": "A film that we count as having left this phase is 0.04 J/m² lower in r²SCAN+rVV10. The bare film that its change counts from is only metastable, 0.03 J/m² over one that has left the phase, in r²SCAN+rVV10.", "r²SCAN+rVV10": -1.529, "r²SCAN": -1.363, "PBEsol": -1.321, "LDA": -1.642, "one-shot HSE06": -1.245}], "agreement": {"margin": 0.03, "all methods": {"on_each_member's_sign": {"agree": 2, "disagree": 0}, "on_each_pair's_order": {"agree": 1, "disagree": 0}}, "r²SCAN against r²SCAN+rVV10": {"on_each_member's_sign": {"agree": 2, "disagree": 0}, "on_each_pair's_order": {"agree": 1, "disagree": 0}, "mean_difference": 0.151, "mean_absolute_difference_as_percent_of_the_mean_size": 8.2, "mean_absolute_difference_in_changes_between_members_as_percent_of_their_mean_size": 4.8}, "PBEsol against r²SCAN+rVV10": {"on_each_member's_sign": {"agree": 2, "disagree": 0}, "on_each_pair's_order": {"agree": 1, "disagree": 0}, "mean_difference": 0.219, "mean_absolute_difference_as_percent_of_the_mean_size": 11.9, "mean_absolute_difference_in_changes_between_members_as_percent_of_their_mean_size": 3.5}, "LDA against r²SCAN+rVV10": {"on_each_member's_sign": {"agree": 2, "disagree": 0}, "on_each_pair's_order": {"agree": 1, "disagree": 0}, "mean_difference": -0.088, "mean_absolute_difference_as_percent_of_the_mean_size": 4.8, "mean_absolute_difference_in_changes_between_members_as_percent_of_their_mean_size": 8.0}, "one-shot HSE06 against r²SCAN+rVV10": {"on_each_member's_sign": {"agree": 2, "disagree": 0}, "on_each_pair's_order": {"agree": 1, "disagree": 0}, "mean_difference": 0.249, "mean_absolute_difference_as_percent_of_the_mean_size": 13.6, "mean_absolute_difference_in_changes_between_members_as_percent_of_their_mean_size": 11.1}}}, {"quantity": "the mean surface stress, in N/m", "methods_and_checks": ["Single points, in VASP unless another code is named, on r²SCAN+rVV10 structures that the learned potential PET-MAD searched, at 0 K with static nuclei. One-shot HSE06 is HSE06's energy and levels on r²SCAN+rVV10's orbitals, without self-consistency. It hasn't been checked against measurements. A search with twice the effort, from another seed, found a lower form, by over 0.02 J/m², in 3 of 34 films with an ending or moved ions that keep their phase. The largest gain was 0.09 J/m², or 8% of their mean surface energy. The records give the forms so found, but a film with no such start may have missed as much."], "members": [{"member": "n = 1", "note": "The bare film that its change counts from is only metastable, 0.03 J/m² over one that has left the phase, in r²SCAN+rVV10.", "r²SCAN+rVV10": 3.17}, {"member": "n = 3", "note": "A film that we count as having left this phase is 0.04 J/m² lower in r²SCAN+rVV10. The bare film that its change counts from is only metastable, 0.03 J/m² over one that has left the phase, in r²SCAN+rVV10.", "r²SCAN+rVV10": -0.12}]}]}